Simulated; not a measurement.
{"formula": "RaHBr", "space_group": "P4/nmm", "property": "relaxed structure and formation energy", "method": {"name": "r²SCAN+rVV10", "program": "dft", "known_error": "On compounds with a large volume per atom in our tests, it missed measured formation enthalpies by 0.06 eV per atom and volumes by 1.7% on average."}, "notes": ["A learned potential took the relaxation's first steps, and DFT finished it. No distortion of lower symmetry was looked for, except any that an order of spins or orbitals brings, so the crystal may be unstable against one.", "The values with spin–orbit coupling rest on a further run, with no atom moved. All the others leave it out.", "The hull is built from a list of measured and predicted phases of these elements, in the same method. Most of those were relaxed by a learned potential and then loosely by DFT, which in a few left the potential's cell as it was.", "The formation energy leaves out zero-point energy, which matters with so much hydrogen.", "The formation energy is relative to bcc Ra, H₂ molecules and solid Br₂.", "Our list of phases has no other structure of this formula, so none was compared.", "Nearly all the compounds of Ra from which the hull is built are copies of like elements' compounds, so a missing competing phase is likelier than usual.", "Radium has no stable isotope, so this crystal is radioactive.", "The gap in r²SCAN+rVV10 is typically 20 to 30% too narrow, by our tests."], "values": {"formation_energy_eV_per_atom": -1.616, "energy_above_hull_meV_per_atom": 0, "cohesive_energy_eV_per_atom": 3.45, "band_gap_eV": 3.7, "gap_is_direct": true, "least_direct_gap_eV": 3.7, "density_g_per_cm3": 6.26, "volume_Å3_per_atom": 27.15, "magnetic_order": "none", "formation_energy_with_spin_orbit_eV_per_atom": -1.613, "band_gap_with_spin_orbit_eV": 3.67, "least_direct_gap_with_spin_orbit_eV": 3.67, "dimensions_of_bonding": 3, "is_polar": false, "nearest_neighbours_Å": {"Ra–H": 2.76, "Ra–Br": 3.45}, "neighbours": {"Ra": "4 H at 2.76 Å and 5 Br (1 at 3.45 and 4 at 3.48 Å) [1 more Br at 4.01 Å]", "H": "4 Ra at 2.76 Å", "Br": "5 Ra (1 at 3.45 and 4 at 3.48 Å)"}, "lowest_mixture_of_other_formulas": [{"formula": "Ra2H3Br", "space_group": "P-3m1", "share_of_atoms": 0.667, "formation_energy_eV_per_atom": -1.093, "structure_is_by_analogy": true}, {"formula": "RaBr2", "space_group": "Pnma", "share_of_atoms": 0.333, "formation_energy_eV_per_atom": -2.511, "structure_is_by_analogy": true}], "energy_above_that_mixture_meV_per_atom": -51}, "structure": {"origin_choice": 2, "cell": {"a": 4.673, "c": 7.461}, "sites": [["Ra", "2c", 0.25, 0.25, 0.196], ["H", "2a", 0.75, 0.25, 0], ["Br", "2c", 0.25, 0.25, 0.6585]], "relaxed_in": "r²SCAN+rVV10", "before_relaxation": {"source": "a guess, made by putting other elements into another crystal's structure, with its cell estimated from like compounds, by learned potentials and a fit to DFT's volumes", "space_group": "P4/nmm", "origin_choice": 2, "cell": {"a": 4.722, "c": 7.664}, "sites": [["Ra", "2c", 0.25, 0.25, 0.1975], ["H", "2a", 0.75, 0.25, 0], ["Br", "2c", 0.25, 0.25, 0.655]]}}, "notes_on_the_results": {"notes": ["Through its 4 H and 5 Br, Ra shares faces with 4 Ra, edges with 8 Ra, and corners with 4 Ra.", "The relaxed crystal is itself among the listed phases, one built by analogy with a form of BaHBr.", "No moments survive from a start with parallel spins.", "The band gap is direct, at Z."]}, "run_times": {"relaxation_and_ground_state": ["The learned potential PET-MAD, first guess at the structure, which DFT may not use (6 atoms): 13 s on 4 vCPUs (Intel Xeon).", "r²SCAN+rVV10 single point, 3 runs (6 atoms): from 10 s (36 k-points) to 21 s (75 k-points, spin-polarised) on 4 vCPUs, summing to 45 s.", "r²SCAN+rVV10 relaxation (6 atoms, 75 k-points, 7 steps): 44 s on 4 vCPUs (AMD EPYC).", "r²SCAN+rVV10 single point with band energies, 2 runs (6 atoms, 75 k-points): 11 s (bands at 18 k-points) and 14 s (bands at 63 k-points) on 4 vCPUs (AMD EPYC).", "r²SCAN+rVV10+SOC single point with band energies (6 atoms, 36 k-points, bands at 9 k-points): 32 s on 4 vCPUs (AMD EPYC).", "Together these used 11 vCPU-minutes."]}}